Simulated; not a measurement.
{"formula": "Li2Ba2SbAs", "space_group": "P-6m2", "property": "point defect", "of": {"defect": "As vacancy"}, "method": {"name": "DD-RSH-CAM supercell at one k-point, with the atoms held where r²SCAN+rVV10 left them after a search in PBEsol, and corrected for its size", "program": "Our DFT code for the hybrid's energies, with VASP 6.6.1 for the search and the defect's orbitals, our DFT code for the band gap and the permittivities, and pydefect 0.10.1 for the correction", "known_error": "Seven anion vacancies' levels were 0.2 eV from measured ones on average. Those checks against measurement, and any on this hybrid's levels in the notes, took its energies from VASP, and weren't repeated with our DFT code's, which are used here."}, "notes": ["Charges from +3 to −1 were calculated, in a supercell of 48 atoms whose images lie 9.5 Å apart. There, at one mean-value k-point, away from Γ, VASP relaxed 14 defect structures with PBEsol, and then, with r²SCAN+rVV10, the best at each charge that the defect held. A relaxation stops, often at its first step in the second functional, once it is predicted to gain under 4 meV more in the first or 8 meV in the second, and that gain is counted. One that runs out of steps may have up to 50 meV left. The size correction (after Kumagai and Oba) uses a static permittivity of 17 to 29 by axis.", "The remaining notes are on the crystal's structure and ground state.", "Without spin–orbit coupling, a narrow gap in r²SCAN+rVV10 of a compound of Sb, Te, Hg or Tl can be too wide as well as too narrow.", "With spin–orbit coupling a gap in r²SCAN+rVV10 is usually too narrow, so it needn't be nearer the real one than the gap without."], "values": {"host_band_gap_eV": 1.44, "stable_charges": [2, 1, 0], "transition_levels": [{"charges": "+2/+1", "above_valence_band_eV": 0.55, "below_conduction_band_eV": 0.9}, {"charges": "+1/0", "above_valence_band_eV": 1.42, "below_conduction_band_eV": 0.02}]}, "structure": {"cell": {"a": 4.76, "c": 8.955}, "sites": [["Li", "1a", 0, 0, 0], ["Li", "1d", "1/3", "2/3", 0.5], ["Ba", "2i", "2/3", "1/3", 0.2402], ["Sb", "1b", 0, 0, 0.5], ["As", "1c", "1/3", "2/3", 0]], "relaxed_in": "r²SCAN+rVV10", "starting_structure": "a calculated one from the Open Quantum Materials Database"}, "ground_state": {"method": "r²SCAN+rVV10", "program": "our DFT code", "energy_above_hull_meV_per_atom": 14, "magnetic_order": "none"}, "notes_on_the_results": {"notes": ["VASP then ran DD-RSH-CAM on five of the defect's structures and on the perfect cell, with the atoms held. Those are the states that were stable in r²SCAN or might become so, and the hybrid hasn't tested any other charge. The valence-band top is the perfect cell's highest level, moved by r²SCAN's step from its k-point to the true top, and the gap of 1.4 eV is DD-RSH-CAM's by our DFT code. These values leave out spin–orbit coupling, which narrows the ground state's gap by 0.16 eV. DD-RSH-CAM's share of exact exchange falls from 100% at short range to 12% at long range, which is the inverse of the crystal's electronic permittivity, and is half way between at 0.4 Å. Our DFT code then ran each of VASP's DD-RSH-CAM supercells again, with its own PAW files, starting from VASP's spins, and sought no other spin. The hybrid's energies and forces, the potentials for its size corrections and the perfect cell's levels are all our DFT code's. VASP's runs give only the shapes and heights of the defect's orbitals, which decide whether a state counts, and the atoms' shares of the spin.", "As the Fermi level rises through the gap, the defect's charge goes from +2 to +1, then 0. (+2/+1) lies 0.55 eV above the valence-band top and 0.90 eV below the conduction-band bottom. (+1/0) lies 1.42 eV above the valence-band top and 0.02 eV below the conduction-band bottom. No negative state was found to be stable in the gap (though the crossing (0/−1) lies only 0.12 eV inside the conduction band).", "Counting from the valence-band top, the study from r²SCAN+rVV10's energies, in HSE06's gap of 1.3 eV, has (+2/+1) at 0.45 eV; (+1/0) at 1.21 eV. That puts (+2/+1) 0.89 eV and (+1/0) 0.13 eV below HSE06's conduction-band bottom.", "At a charge of +2, with one unpaired electron, its 3 nearest Li (at first 2.75 Å away) move about 0.4 Å outwards. At a charge of +1, its 3 nearest Li (at first 2.75 Å away) move about 0.2 Å outwards. At a charge of 0, with one unpaired electron and 67% of the atoms' spin on five Ba and two Li, its 3 nearest Li (at first 2.75 Å away) move about 0.25 Å outwards."]}, "run_times": {"this_property": ["Our DFT code, r²SCAN DFPT permittivity and Born charges with their ground state (6 atoms, 196 k-points, further k-points of its own for the field's response): 29 s on 16 vCPUs (Intel Xeon).", "Our DFT code, RPA@r²SCAN dielectric matrix at one q-point with its ground state (6 atoms, 4 k-points, 733 empty bands, 150 eV screening cutoff): 8 s on 16 vCPUs (AMD EPYC).", "Our DFT code, DD-RSH-CAM single point (6 atoms, 108 k-points): 31 s on 16 vCPUs (Intel Xeon).", "Our DFT code, DD-RSH-CAM's screened stand-in single point with band energies (6 atoms, 108 k-points, bands at 1 k-point): 42 s on 16 vCPUs (Intel Xeon).", "Our DFT code, r²SCAN single point, 2 runs (6 atoms): 8 s (75 k-points) and 16 s (320 k-points) on 4 vCPUs (Intel Xeon).", "Our DFT code, r²SCAN single point with band energies, 3 runs (6 atoms): from 9 s (75 k-points, bands at 18 k-points) to 17 s (75 k-points, bands at 56 k-points) on 4 vCPUs (Intel Xeon), summing to 39 s.", "Our DFT code, HSE06 single point with band energies (6 atoms, 108 k-points, bands at 1 k-point): 53 s on 16 vCPUs (Intel Xeon).", "Our DFT code, r²SCAN DFPT Γ-point phonons, permittivity and Born charges with their ground state (6 atoms, 196 k-points, further k-points of its own for the field's response): 49 s on 16 vCPUs (Intel Xeon).", "pydefect, finite-size charge corrections, 23 runs: 1 to 4 s each on 4 vCPUs, summing to 52 s.", "Our DFT code, DD-RSH-CAM single point of a supercell, 6 runs (1 k-point): from 60 s (47 atoms) to 6.7 min (47 atoms, spin-polarised) on 4 vCPUs (Intel Xeon), summing to 26 min.", "Its runs, timed or not, include those on the perfect crystal, and the semilocal search for the defect's structures."]}}